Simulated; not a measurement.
{"formula": "BaRu2Ga2B", "space_group": "P4/mmm", "property": "orbital make-up of the electronic states", "method": {"name": "r²SCAN, with Löwdin's projections of the states", "program": "our DFT code", "known_error": "In our tests on 61 crystals, our DFT code and VASP agreed within 0.05 eV on a centre and 1 point on a share nine times in ten, but another choice of orbitals often changes a share by 10 to 60% of itself, and typically moves a centre by 0.1 eV, or by 0.3 for an early metal's d and 0.7 for a metal's p."}, "notes": ["Our DFT code projects the states on free atoms' orbitals, made orthogonal by Löwdin's method, and our own script averages over energy, so counts and shares are approximate.", "A shell's centre is the mean energy of the middle 80% of its filled states, over all its element's atoms, and its marks are the means around their 10% and 90% points. Its count includes its share of the bonds, so a formally empty shell has one too.", "Energies are from the Fermi level, and states are counted down to −12 eV, or −17 for Ba 5p, Ga 4s, Ga 4p and B 2p. A shell may have gaps between its marks, so its centre is a mean and needn't be a level. Weight in a distant band can pull a mark far out, and the centre too.", "Densities of states are of both spins, and are converged to about 5%, except beside narrow peaks and in dips. Those at the Fermi level are averaged over about 0.1 eV, so beside a steep edge they take in its tail.", "The rest of the states lies in shells that aren't named, such as most elements' outer s, or in no orbital, as between the atoms. Most metals' empty p shells aren't projected on, so their neighbours' counts and shares take in part of that weight.", "The empty d shell of Ba is projected on for the shares, and not for the counts.", "The d shell of Ba is wide enough to take in part of the neighbours' states, so its weight at the Fermi level can be too high.", "These states are calculated without spin–orbit coupling, which would split Ba 5p."], "values": {"filled_shells": {"Ba 5p": {"electrons_per_atom": 5.9, "centre_eV": -13.32, "lower_mark_eV": -13.6, "upper_mark_eV": -11.7}, "Ru 4d": {"electrons_per_atom": 7.4, "centre_eV": -2.49, "lower_mark_eV": -5.4, "upper_mark_eV": -0.8}, "Ga 4s": {"electrons_per_atom": 1.3, "centre_eV": -6.38, "lower_mark_eV": -8.3, "upper_mark_eV": -3.0}, "Ga 4p": {"electrons_per_atom": 2.1, "centre_eV": -2.72, "lower_mark_eV": -8.0, "upper_mark_eV": -0.7}, "B 2p": {"electrons_per_atom": 2.3, "centre_eV": -3.52, "lower_mark_eV": -6.2, "upper_mark_eV": -1.5}}, "states_at_the_fermi_level_per_eV_per_atom": 0.46, "mean_states_per_eV_per_atom_in_ranges_from_the_fermi_level": {"−1.5 to 0 eV": 0.69, "−0.3 to 0 eV": 0.38, "0 to 0.3 eV": 0.44, "0 to 1.5 eV": 0.32}, "shares_at_the_fermi_level_percent": {"Ru 4d": 40, "Ga 4p": 31, "Ba 5d": 16, "B 2p": 4, "Ga 4s": 3, "the rest": 7}, "states_at_the_fermi_level_per_eV_per_atom_of_its_element": {"Ba 5d": 0.43, "Ru 4d": 0.55, "Ga 4s": 0.041, "Ga 4p": 0.43, "B 2p": 0.097}}, "structure": {"cell": {"a": 4.221, "c": 6.106}, "sites": [["Ba", "1a", 0, 0, 0], ["Ru", "2e", 0, 0.5, 0.5], ["Ga", "2h", 0.5, 0.5, 0.2651], ["B", "1b", 0, 0, 0.5]], "relaxed_in": "r²SCAN", "starting_structure": "a calculated one, made by putting other elements into a structure from the Materials Project or the Crystallography Open Database and relaxing it with the learned potential PET-OMat"}, "ground_state": {"method": "r²SCAN", "program": "our DFT code", "energy_above_hull_meV_per_atom": 0, "magnetic_order": "none"}, "notes_on_the_results": {"notes": ["Within 1.5 eV of the Fermi level the density of states, per eV and atom and averaged over about 0.1 eV, is highest (1.20) at −1.45 eV. It stays above half of that from −1.88 to −0.63 eV, which reaches beyond those 1.5 eV. Within 1.5 eV of the Fermi level it is lowest (0.12) at +0.65 eV."]}, "run_times": {"this_property": ["Our DFT code, r²SCAN single point with density of states, 2 runs (6 atoms, 486 k-points, 2,816-point k-mesh for the density of states): 30 to 31 s each on 4 vCPUs (AMD EPYC).", "Of these, the runs added for the analysis of the shells (methods run: r²SCAN) used 2.0 vCPU-minutes.", "Of these, the runs added for the analysis of the Fermi level (methods run: r²SCAN) used 2.1 vCPU-minutes.", "A calculation may also rest on runs that weren't added for it."]}}